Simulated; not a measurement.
{"what": "Modifying a surface, as before an etch: added O, on bare NbN(100)", "coverage": "4 O atoms in the cell, which is 5.2 per nm², or 1/2 for each (1×1) cell of the unreconstructed face", "series": "The coverage changes, through 1, 2, 4, 6, 8, 12 and 16 in the cell.", "method": "Plane-wave PAW DFT in our DFT code, with a smooth cutoff centred on 570 eV, a shifted 4×4 mesh, a dipole correction, and Gaussian smearing of 0.2 eV, extrapolated to zero. Slabs and gases were relaxed in r²SCAN+rVV10. RPBE and rev-vdW-DF2 are single points on the r²SCAN+rVV10 structures and lattice, and of those only rev-vdW-DF2 has dispersion. The cell keeps the untreated lattice, so a modified layer can be strained. Energies have no zero-point, thermal or spin–orbit terms, and none is a barrier. Each slab's energy had a search for lower electronic states, spin-polarised ones included. Each gas is the lowest of a few shapes, in each functional's own lowest spin, which needn't be the measured ground state.", "starting_surface": "Nb₃₂N₃₂, over 77.5 Å². The slab was cut from the bulk crystal, with 4 atomic layers. The lowest 2 are held at the bulk's places.", "search": "Basin hopping with short anneals, on the learned potentials PET-MAD-XS and PET-MAD-S (1.6), which have no spin, tried 6,542 structures, with the added atoms on the surface, in its bonds and beneath it. From the lowest, 200 more were tried on another learned potential. The lowest structures on like materials and with other added elements were also tried here, first on a learned potential. The surface's own atoms could move, but none was added or lost. A structure didn't count if a molecule had come off, if two like added atoms had bonded, if one lay among the held atoms, or if it stood over 6 Å above the starting top. DFT calculated 20 of them and relaxed 4, with PET-MAD-S choosing the optimiser's steps. DFT ranked them without spin, apart from the few that had a search for lower states, and then tried 9 of the others again with spin. The lowest in this cell needn't be the real surface's form, nor one that it can reach.", "known_errors": "This surface's values haven't been checked against measurements. On elemental metals, r²SCAN+rVV10 overbound 14 measured adatoms by a mean 12% of their bonds (0.41 eV), and RPBE erred by 5%. Against nine measured enthalpies of reactions among main-group gases, the bare electronic energies were off by a mean 2% (0.16 eV) in r²SCAN+rVV10, 8% in RPBE, 5% in rev-vdW-DF2 and 2% in HSE06. Against four of tungsten's fluorides, which also lack spin–orbit coupling, r²SCAN+rVV10 overbound by a mean 7% (0.9 eV). Removal energies haven't been checked against measurements, and aren't etch rates. They can jump by several eV between coverages, with how well the hole heals. Of about 1,600 whose remaining atoms another calculation also reached, a fifth were over 10% lower with the rest in its lowest known form. RPBE's removal energies can be far below the others'. In one test each on Si, TiN and HfO₂, relaxing the slabs in RPBE at its own volume raised them by 1, 5 and 19% (up to 0.65 eV), which closed under a fifth of that difference. A second search, twice as hard and from another seed, ended over 0.05 eV a cell above or below the first in 3 of 78 plain overlayers, and in 33 of 76 rebuilt layers. Those 33 differed by a median 3% of the mean reaction energy (0.04 eV), and four by over 10%. On the same structures and one k-point, VASP differed from our DFT code by a mean 0.7% in both 173 reaction energies (0.01 eV) and 100 removal energies (0.03 eV). Lower structures can still have been missed. A rebuilt layer's shift of levels depends on the structure that its search ended in, which all the methods share. In 76 such layers a second search moved it by a mean 22% (0.24 eV) in r²SCAN+rVV10, and by up to 2 eV, with a change of sign. It moved 78 plain overlayers' shifts by a mean 4%, and seven of those by 0.05 to 0.5 eV.", "lowest_structure_in_r²SCAN+rVV10": "Back bonds broken in the cell: 4. Added atoms that lie beneath a neighbour: 0.", "reaction_energies_eV (negative is downhill)": [{"reaction": "1/2 O₂(g) → O(surface)", "mean_from_the_starting_surface": {"r²SCAN+rVV10": -3.63, "RPBE": -3.24, "rev-vdW-DF2": -3.43}, "methods_on_its_sign": "they agree", "mean_from_2_to_4_in_the_cell": {"r²SCAN+rVV10": -3.64, "RPBE": -3.25, "rev-vdW-DF2": -3.45}}, {"reaction": "O(g) → O(surface)", "mean_from_the_starting_surface": {"r²SCAN+rVV10": -6.46, "RPBE": -6.13, "rev-vdW-DF2": -6.51}, "methods_on_its_sign": "they agree"}, {"reaction": "H₂O(g) → O(surface) + H₂(g)", "mean_from_the_starting_surface": {"r²SCAN+rVV10": -1.14, "RPBE": -0.87, "rev-vdW-DF2": -1.01}, "methods_on_its_sign": "they agree"}], "taking_off_an_atom": {"about": "The energy to take one atom of the surface into the gas, alone or with ligands from within 5 Å. PET-MAD-S ranked up to 12 unlike atoms that have enough within that reach, mostly with only their own and the nearest others, and DFT relaxed what the easiest of those left behind. That had no further search, so each value is an upper bound on its reaction's energy in this cell. A lone atom was taken from a modified site. Bonds and moves are net changes, since a like atom can drop into the hole. Only these products were tried.", "from_this_surface": [{"leaves_as": "NbO(g)", "its_unpaired_electrons_in_r²SCAN+rVV10": 3, "energy_eV": {"r²SCAN+rVV10": 7.05, "RPBE": 5.7, "rev-vdW-DF2": 7.12}, "methods_on_the_sign": "they agree", "bonds_cut": {"Nb–N": 5}, "its_ligands": "It had 1 of its 1 ligand already.", "atoms_tried": 2, "largest_move_of_the_rest_Å": 0.14}, {"leaves_as": "NbO₂(g)", "its_unpaired_electrons_in_r²SCAN+rVV10": 1, "energy_eV": {"r²SCAN+rVV10": 6.88, "RPBE": 5.16, "rev-vdW-DF2": 6.45}, "methods_on_the_sign": "they agree", "bonds_cut": {"Nb–N": 5, "Nb–O": 1}, "its_ligands": "It had 1 of its 2 ligands, and took 1 from other atoms.", "atoms_tried": 2, "largest_move_of_the_rest_Å": 0.67}, {"leaves_as": "NO(g)", "its_unpaired_electrons_in_r²SCAN+rVV10": 1, "energy_eV": {"r²SCAN+rVV10": 7.5, "RPBE": 6.25, "rev-vdW-DF2": 7.09}, "methods_on_the_sign": "they agree", "bonds_cut": {"Nb–N": 5, "Nb–O": 1}, "its_ligands": "It had none of its 1 ligand, and took 1 from other atoms.", "atoms_tried": 1, "largest_move_of_the_rest_Å": 0.72}], "from_the_starting_surface": [{"leaves_as": "Nb(g)", "its_unpaired_electrons_in_r²SCAN+rVV10": 5, "energy_eV": {"r²SCAN+rVV10": 8.64, "RPBE": 7.92, "rev-vdW-DF2": 9.38}, "methods_on_the_sign": "they agree", "bonds_cut": {"Nb–N": 5}, "atoms_tried": 1, "largest_move_of_the_rest_Å": 0.2}]}, "the_modified_layer": {"about": "All in r²SCAN+rVV10, as means over each group. For the surface's own atoms, two numbers are the values before and after the modification. Bonds are judged by distance. A back bond joins two of the starting surface's atoms, other than H and terminal groups, and counts as broken once it's 25% longer or another atom has gone into it. ICOHP (more negative for a stronger covalent bond, and not a bond energy) and the bond order ICOBI come from our DFT code's own, still provisional projection, and compare only between bonds of the same elements. Bader's charges are left out where their basins are in doubt. Löwdin's depend on the projection, and show only trends.", "added_atoms": [{"atoms": "4 O, bonded to 1 Nb", "height_over_those_Å": 1.69, "Bader_charge_e": -0.86, "Löwdin_charge_e": -0.39, "O–Nb": {"length_Å": 1.689, "ICOHP_eV": -12.62, "ICOBI": 2.12}}], "lowest_and_highest_added_atom_over_the_starting_top_Å": [2.04, 2.04], "mean_distance_to_the_nearest_like_added_atom_Å": {"O": 4.4}, "the_surface's_atoms": [{"atoms": "4 Nb, bonded to 1 O of the added atoms", "rise_Å": 0.66, "Bader_charge_e": [1.81, 2.31], "change_of_Löwdin_charge_e": 0.34, "back_bonds_an_atom": {"before": 5.0, "kept": 4.0, "broken": 1.0}, "kept_back_bonds": {"to": "N", "length_Å": [2.222, 2.257], "ICOHP_eV": [-3.57, -3.17], "ICOBI": [0.533, 0.466]}}], "broken_back_bonds_in_the_cell": 4}, "levels_eV": {"work_function_before_and_after": {"r²SCAN+rVV10": [3.18, 6.1], "RPBE": [3.0, 5.86], "rev-vdW-DF2": [3.56, 6.25]}, "its_change": {"r²SCAN+rVV10": 2.92, "RPBE": 2.85, "rev-vdW-DF2": 2.69}}, "other_structures": {"others_that_r²SCAN+rVV10_relaxed_to_within_0.01_to_0.2_eV_a_cell": 0, "some_with_other_sites_or_bonds (which needn't be the next lowest)": [{"r²SCAN+rVV10_energy_above_this_one_eV_a_cell": 0.6, "added_atoms": "2 O bonded to 2 Nb, with at least one of those over 0.6 Å above it; 1 O bonded to 1 Nb; 1 O bonded to 2 Nb. Broken bonds of the surface's own: 4."}]}, "structure": {"about": "Relaxed in r²SCAN+rVV10, in Cartesian Å, and without its 32 deepest atoms.", "cell": [[8.805, 0.0, 0.0], [0.0, 8.805, 0.0], [0.0, 0.0, 26.0]], "added": ["O 4.40 4.40 10.80", "O 4.40 8.80 10.80", "O 8.80 8.80 10.80", "O 8.80 4.40 10.80"], "others": ["Nb 4.40 4.40 9.11", "Nb 4.40 0.00 9.11", "Nb 0.00 4.40 9.11", "Nb 0.00 0.00 9.11", "N 4.39 6.60 8.61", "N 4.39 2.20 8.61", "N 8.80 6.60 8.61", "N 2.20 4.40 8.61", "N 2.20 8.80 8.61", "N 6.60 4.40 8.61", "N 6.60 8.80 8.61", "N 8.80 2.20 8.61", "Nb 2.18 6.58 8.42", "Nb 2.18 2.18 8.42", "Nb 6.58 6.58 8.42", "Nb 6.58 2.18 8.42", "N 8.77 4.36 6.48", "N 8.77 8.77 6.48", "N 4.37 4.37 6.48", "N 4.37 8.77 6.48", "Nb 2.14 4.55 6.44", "Nb 2.14 0.15 6.44", "Nb 6.55 4.55 6.44", "Nb 6.55 0.15 6.44", "Nb 4.55 6.55 6.44", "Nb 4.55 2.14 6.44", "Nb 0.15 6.54 6.44", "Nb 0.15 2.14 6.44", "N 6.75 6.75 6.37", "N 6.75 2.35 6.37", "N 2.35 6.76 6.37", "N 2.35 2.35 6.37"]}, "run_times": ["r²SCAN+rVV10 relaxation of the starting surface in our DFT code, with other functionals' single points (64 atoms): 2,398 s on 16 vCPUs (Intel Xeon).", "r²SCAN+rVV10 relaxations of a gas in our DFT code, with other functionals' single points, 8 runs (1 to 3 atoms): 29 to 1,162 s each on 8 vCPUs (AMD EPYC, AMD EPYC 9755, Intel Xeon).", "relaxations with the treatment undone, on the learned potential PET-MAD-S (1.6): 17 s on 32 vCPUs (Intel Xeon 6975P-C).", "r²SCAN+rVV10 relaxations of the surfaces that products leave behind, in our DFT code, with other functionals' single points, 2 runs (63 to 66 atoms): 1,122 to 3,674 s each on 32 vCPUs (Intel Xeon 6975P-C).", "basin hopping on the learned potentials PET-MAD-XS and PET-MAD-S (1.6), 2 runs (68 atoms): 775 to 911 s each on 16 vCPUs (AMD EPYC).", "random changes to structures, with no calculation: 7 s on 4 vCPUs (AMD EPYC).", "relaxations with a learned potential, and not DFT, 3 runs (68 atoms): 1 to 26 s each on one shared H100.", "r²SCAN+rVV10 relaxations of a coverage's candidates in our DFT code, with other functionals' single points, 2 runs (68 atoms): 2,189 to 3,674 s each on 32 vCPUs (AMD EPYC 9755).", "a look for atoms to remove, on the learned potential PET-MAD-S (1.6): 26 s on 32 vCPUs (AMD EPYC 9755)."]}